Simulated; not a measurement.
{"formula": "Zr8C3Sb2N3", "space_group": "P-3m1", "property": "electric field gradients and quadrupole couplings", "method": {"name": "r²SCAN", "program": "dft", "known_error": "In our tests on 74 crystals, 83 quadrupole couplings of various elements lay typically 10% from the measured ones, and within 25% four times in five, though small ones can be far off."}, "notes": ["The gradients are for atoms at rest. Vzz is the tensor's principal value of largest size. A coupling is the size of eQVzz/h, for the isotope's tabulated quadrupole moment Q (Stone, IAEA, INDC(NDS)-0833, 2021). A site's number counts its element's sites in the structure's order.", "Spin–orbit coupling is left out, which can move the gradients at and beside Sb. In our tests it moved some heavy elements' by next to nothing, and Bi's in Bi₂Se₃ by over half."], "structure": {"cell": {"a": 3.359, "c": 24.614}, "sites": [["Zr", "2c", 0, 0, 0.1599], ["Zr", "2c", 0, 0, 0.3461], ["Zr", "2d", "1/3", "2/3", 0.0534], ["Zr", "2d", "1/3", "2/3", 0.4459], ["C", "1a", 0, 0, 0], ["C", "2d", "1/3", "2/3", 0.8879], ["Sb", "2d", "1/3", "2/3", 0.2535], ["N", "1b", 0, 0, 0.5], ["N", "2d", "1/3", "2/3", 0.6039]], "relaxed_in": "r²SCAN", "starting_structure": "a calculated one from the Open Quantum Materials Database"}, "values": {"sites": {"Zr1": {"Vzz_1e21_V_per_m2": 4.25, "asymmetry": 0.0, "isotope": "91Zr", "quadrupole_coupling_size_MHz": 18.1, "highest_NQR_line_MHz": 5.43}, "Zr2": {"Vzz_1e21_V_per_m2": 2.28, "asymmetry": 0.0, "isotope": "91Zr", "quadrupole_coupling_size_MHz": 9.7, "highest_NQR_line_MHz": 2.91}, "Zr3": {"Vzz_1e21_V_per_m2": 0.47, "asymmetry": 0.0, "isotope": "91Zr", "quadrupole_coupling_size_MHz": 2.0, "highest_NQR_line_MHz": 0.601}, "Zr4": {"Vzz_1e21_V_per_m2": 1.8, "asymmetry": 0.0, "isotope": "91Zr", "quadrupole_coupling_size_MHz": 7.66, "highest_NQR_line_MHz": 2.3}, "C1": {"Vzz_1e21_V_per_m2": 0.55, "asymmetry": 0.0}, "C2": {"Vzz_1e21_V_per_m2": 0.4, "asymmetry": 0.0}, "Sb": {"Vzz_1e21_V_per_m2": -19.1, "asymmetry": 0.0, "Vzz_axis": "along c", "isotope": "121Sb", "quadrupole_coupling_size_MHz": 250, "highest_NQR_line_MHz": 75.1}, "N1": {"Vzz_1e21_V_per_m2": -0.92, "asymmetry": 0.0, "isotope": "14N", "quadrupole_coupling_size_MHz": 0.456, "highest_NQR_line_MHz": 0.342}, "N2": {"Vzz_1e21_V_per_m2": -0.08, "asymmetry": 0.0, "isotope": "14N", "quadrupole_coupling_size_MHz": 0.041, "highest_NQR_line_MHz": 0.031}}}, "ground_state": {"method": "r²SCAN", "program": "dft", "energy_above_hull_meV_per_atom": 101, "magnetic_order": "none"}, "notes_on_the_results": {"notes": ["By Löwdin's projections, Sb's p orbital along the axis of Vzz holds 1.33 electrons, and the two across it 1.12 each on average. These counts move charge from anions to cations, so they compare only between sites with like neighbours, and to about 0.03 electron. In our tests such counts followed large changes of a gradient, but not always those of about 10%.", "At Zr1, Zr2, Zr3, Zr4, C1, C2, N1 and N2, a coarser mesh of k-points may change the gradient by up to a quarter, or by 0.04 × 10²¹ V/m² where it is small."]}, "run_times": {"this_property": ["r²SCAN single point with electric field gradients, 2 runs (16 atoms): 8 s (450 k-points) and 24 s (900 k-points) on 16 vCPUs (Intel Xeon).", "r²SCAN single point (16 atoms, 450 k-points): 7 s on 16 vCPUs (AMD EPYC).", "Together these used 10 vCPU-minutes."]}}